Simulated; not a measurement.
{"formula": "Li2AgGe", "space_group": "R-3m", "property": "surface energy and work function", "of": {"face": "(1 0 -1 4)", "termination": "2 Li, with AgGe at 0.90 Å beneath it as cut"}, "method": {"name": "r²SCAN on a slab", "program": "dft", "known_error": "In our r²SCAN tests, work functions were 0.2 eV too low on average and up to 0.7 (37 faces of 16 crystals), and five elements' mean surface energies within 21% of measurement; compounds' are untested."}, "notes": ["The surface stress is rough: in our test on one face of a metal, it went from 0.8 to 1.9 N/m with the mesh and the thickness.", "The slab is bare and stoichiometric. A learned potential (PET-OMat) chose its cut and starting positions, from which r²SCAN relaxed it. A reconstruction may have been missed, and no other thickness was tried."], "caution": "The crystal's structure or ground state is in some doubt; see the notes after the results.", "values": {"surface_energy_J_per_m2": 0.71, "work_function_eV": 2.76, "tensile_surface_stress_averaged_over_directions_N_per_m": 0.4, "outer_atoms_move_out_from_slab_middle_A": {"Li": {"least": -0.22, "greatest": 0.2}}}, "structure": {"cell": {"a": 4.444, "c": 42.676}, "sites": [["Li", "6c", 0, 0, 0.0927], ["Li", "6c", 0, 0, 0.1542], ["Li", "6c", 0, 0, 0.3421], ["Li", "6c", 0, 0, 0.4034], ["Ag", "6c", 0, 0, 0.2805], ["Ag", "6c", 0, 0, 0.4649], ["Ge", "6c", 0, 0, 0.0297], ["Ge", "6c", 0, 0, 0.2166]], "relaxed_in": "r²SCAN", "starting_structure": "a measured one from the Crystallography Open Database", "slab": {"atoms": 48, "thickness_A": 10.9, "surface_cell": {"a": 4.44, "b": 15.12, "gamma": 90.0}}}, "ground_state": {"method": "r²SCAN", "program": "dft", "energy_above_hull_meV_per_atom": 0, "magnetic_order": "none"}, "notes_on_the_results": {"notes": ["The cut breaks 17.9 Li–Li (2.62 to 2.78 Å), 14.9 Li–Ag (2.67 to 3.08 Å), 11.9 Li–Ge (2.72 to 3.02 Å) and 6.0 Ag–Ge (2.64 to 2.75 Å) bonds per nm², besides 8.9 Li–Ge (3.05 to 3.09 Å) contacts, for the two new faces together.", "The remaining notes are on the crystal's structure and ground state.", "Only estimates put some other structures of this formula higher, so one may still be lower. They rest partly on a stored DFT result in the DFT code's r²SCAN+rVV10, shifted by a fit to the scale of the DFT code's r²SCAN, and partly on a structure that a learned potential relaxed, and DFT didn't."]}, "run_times": {"this_property": ["The learned potential PET-OMat, first guess at the structure, which DFT may not use (16 atoms): 10 s on 4 vCPUs (AMD EPYC).", "The learned potential PET-OMat, screening and relaxations of candidate slabs, 4 runs: from 1.8 min (at most 112 atoms, 1 face) to 4.3 min (at most 112 atoms, 13 faces) on 16 vCPUs, summing to 12 min.", "r²SCAN relaxation in a fixed cell, 4 runs (cell with vacuum): from 10 s (16 atoms, 81 k-points, 5 steps) to 3.9 min (96 atoms, 15 k-points, 5 steps) on 16 vCPUs, summing to 6.2 min.", "r²SCAN single point (16 atoms, 169 k-points, cell with vacuum): 13 s on 4 vCPUs (AMD EPYC).", "r²SCAN single point, 7 runs: from 28 s (16 atoms, 845 k-points) to 3.8 min (48 atoms, 52 k-points, cell with vacuum) on 16 vCPUs, summing to 12 min.", "Together these used 7.9 vCPU-hours.", "These runs were for 4 cuts of its faces together."]}}